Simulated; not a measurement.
{"formula": "Ge5SeS4", "space_group": "C2/m", "property": "Bader charges", "method": {"name": "r²SCAN, with Bader's analysis of the density", "program": "our DFT code", "known_error": "In our tests on over 100 crystals, our DFT code's and VASP's mean charges of an element differed by 0.01 e in the median, and by about 0.3 e at most, in perchlorates, where our DFT code's match a calculation with all the electrons."}, "notes": ["Sites are numbered by element in the order of the structure's list, and are given only where an element's atoms differ by 0.05 e or more.", "A Bader charge is not an oxidation state: in a salt it's usually smaller, and in an alloy it also counts how the atoms share the space.", "Our own script averages the atoms' charges, and gives any maximum of the density on a bond between two like atoms of a non-metal or metalloid to those atoms.", "Electrons between the atoms, as in an electride, count as an atom's unless the density has a maximum there."], "caution": "The crystal's structure or ground state is in some doubt; see the notes after the results.", "structure": {"cell": {"a": 12.755, "b": 3.851, "c": 9.456, "beta": 119.45}, "sites": [["Ge", "2a", 0, 0, 0], ["Ge", "4i", 0.2046, 0, 0.8021], ["Ge", "4i", 0.4024, 0, 0.614], ["Se", "2c", 0, 0, 0.5], ["S", "4i", 0.1998, 0, 0.2923], ["S", "4i", 0.4049, 0, 0.105]], "relaxed_in": "r²SCAN", "starting_structure": "a calculated one from the Alexandria database"}, "values": {"mean_charges_e": {"Ge": 0.85, "Se": -0.73, "S": -0.89}, "charges_of_unlike_sites_e": {"Ge1": 0.9, "Ge2": 0.86, "Ge3": 0.83}, "mean_basin_volumes_Å3": {"Ge": 16.8, "Se": 25.5, "S": 23.2}}, "ground_state": {"method": "r²SCAN", "program": "our DFT code", "energy_above_hull_meV_per_atom": 156, "magnetic_order": "none"}, "notes_on_the_results": {"notes": ["The remaining notes are on the crystal's structure and ground state.", "The ground state's bands, in r²SCAN, touch or overlap only slightly, and that functional can close a real gap."]}, "run_times": {"this_property": ["Our DFT code, r²SCAN single point with Bader charges (10 atoms, 200 k-points): 10 s on 4 vCPUs (AMD EPYC)."]}}